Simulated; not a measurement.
{"formula": "TlPuO", "space_group": "P4/nmm", "property": "relaxed structure and formation energy", "method": {"name": "r²SCAN", "program": "dft", "known_error": "On compounds of Pa to Cm in our tests, with or without rVV10, it missed over 50 measured formation enthalpies by 0.07 to 0.08 eV per atom and 147 volumes by 2.2% on average."}, "notes": ["A learned potential took the relaxation's first steps, and DFT finished it. No distortion of lower symmetry was looked for, except any that an order of spins or orbitals brings, so the crystal may be unstable against one.", "The values with spin–orbit coupling rest on a further run, with no atom moved and the spins started along c. All the others leave it out. With Pa to Cm we haven't tested the coupling's effect on the formation energy against measurement, and it can differ much between functionals and between programs.", "The hull is built from a list of measured and predicted phases of these elements, in the same method. Most of those were relaxed by a learned potential and then loosely by DFT, which in a few left the potential's cell as it was.", "In our tests the cohesive energies of Th to Cm missed by up to 1 eV per atom.", "Without spin–orbit coupling, which lowers free atoms of Tl, Pb, Bi and Po, the cohesive energy is too high.", "The density takes Pu's mass number as 244.", "The states at the Fermi level are averaged over about 0.1 eV.", "The formation energy is relative to hcp Tl, distorted δ-Pu (not its usual form, antiferromagnetic in r²SCAN, unlike the real metal) and O₂ molecules.", "Our list of phases has no other structure of this formula, so none was compared.", "A partly filled 5f shell has several states in r²SCAN, and a calculation can end in one that is up to 0.1 eV per atom above the lowest, with another gap and another ranking of the magnetic orders. In our tests, r²SCAN's volumes for metals with moments on plutonium ran from 6% too small to 10% too large.", "The moments on plutonium are the spins alone, without the orbital moment, which opposes the spin and is usually as large or larger. The real moments on plutonium, and their order, may be quite different, and in many such metals they vanish. With five 5f electrons plutonium's real moment is about 1 μB at most, and with six it is zero, so a larger spin here doesn't mean a larger real moment.", "Plutonium has no stable isotope, so this crystal is radioactive.", "DFT can miss strong correlation in the 5f bands of plutonium, so the real states at the Fermi level may be quite different.", "Without a U, r²SCAN can turn an insulating oxide or halide with moments into a metal.", "r²SCAN can give a metal moments that are too large, or that the real one lacks, and can choose the wrong order."], "caution": "Some of these results are doubtful; see the notes after them.", "structure": {"origin_choice": 2, "cell": {"a": 3.957, "c": 8.418}, "sites": [["Tl", "2c", 0.25, 0.25, 0.4008], ["Pu", "2c", 0.25, 0.25, 0.8572], ["O", "2a", 0.75, 0.25, 0]], "relaxed_in": "r²SCAN", "before_relaxation": {"source": "a guess, made by putting other elements into another crystal's structure, and relaxing or resizing it with learned potentials", "left_out_as_compressed": true, "compared_with": "the relaxed cell, which is over 3% larger"}}, "values": {"formation_energy_eV_per_atom": -1.997, "energy_above_hull_meV_per_atom": 1, "cohesive_energy_eV_per_atom": 4.72, "band_gap_eV": 0.0, "states_at_fermi_level_per_eV_per_atom": 0.87, "unenhanced_sommerfeld_coefficient_mJ_per_K2_per_mol_of_atoms": 2.05, "density_g_per_cm3": 11.7, "volume_Å3_per_atom": 21.97, "magnetic_order": "ferromagnetic", "kind_of_order_is_decided_in_this_method": false, "net_moment_μB_per_formula_unit": 5.08, "formation_energy_with_spin_orbit_eV_per_atom": -2.016, "band_gap_with_spin_orbit_eV": 0.0, "states_at_fermi_level_with_spin_orbit_per_eV_per_atom": 0.77, "dimensions_of_bonding": 3, "is_polar": false, "nearest_neighbours_Å": {"Pu–O": 2.32, "Tl–Tl": 3.26}, "neighbours": {"Tl": "4 Tl at 3.26 Å and 5 Pu (4 at 3.54 and 1 at 3.84 Å)", "Pu": "4 O at 2.32 Å, 5 Tl (4 at 3.54 and 1 at 3.84 Å) and 4 Pu at 3.69 Å", "O": "4 Pu at 2.32 Å [OPu₄ tetrahedron, angles 106 to 117°]"}, "lowest_mixture_of_other_formulas": [{"formula": "Pu2O3", "space_group": "Ia-3", "share_of_atoms": 0.556, "formation_energy_eV_per_atom": -3.435, "structure_is_from": "the Materials Project"}, {"formula": "PuTl3", "space_group": "Pm-3m", "share_of_atoms": 0.444, "formation_energy_eV_per_atom": -0.202, "structure_is_by_analogy": true}], "energy_above_that_mixture_meV_per_atom": 1}, "notes_on_the_results": {"notes": ["Through its 4 O, Pu shares edges with 4 Pu, and corners with 4 Pu (Pu–O–Pu 117°). That count leaves out Tl.", "The relaxed crystal is itself among the listed phases, one built by analogy with a form of HgPuO.", "The magnetic order is undecided, since an order that lay near or below parallel spins in rougher runs has no final run on this structure."]}, "run_times": {"relaxation_and_ground_state": ["The learned potential PET-OMat, first guess at the structure, which DFT may not use (6 atoms): 10 s on 4 vCPUs (Intel Xeon).", "r²SCAN single point, 11 runs (spin-polarised): from 29 s (6 atoms, 64 k-points) to 4.0 min (6 atoms, 648 k-points) on 4 vCPUs (Intel Xeon), summing to 14 min.", "r²SCAN single point, 6 runs (12 atoms, spin-polarised): from 37 s to 4.7 min (both of those: 192 k-points, light settings) on 16 vCPUs (Intel Xeon), summing to 12 min.", "r²SCAN relaxation, 5 runs (spin-polarised): from 63 s (6 atoms, 294 k-points, 7 steps) to 16 min (12 atoms, 324 k-points, 8 steps) on 16 vCPUs (Intel Xeon), summing to 39 min.", "r²SCAN relaxation, stopped by an error (12 atoms, 160 k-points, spin-polarised): 81 s on 16 vCPUs (Intel Xeon).", "r²SCAN single point with band energies (6 atoms, 648 k-points, bands at 293 k-points, spin-polarised): 59 s on 16 vCPUs (Intel Xeon).", "r²SCAN single point with density of states (6 atoms, 128 k-points, 1,024-point k-mesh for the density of states, spin-polarised): 31 s on 16 vCPUs (Intel Xeon).", "r²SCAN+SOC single point with density of states (6 atoms, 128 k-points, 1,024-point k-mesh for the density of states): 4.9 min on 16 vCPUs (Intel Xeon).", "Together these used 17 vCPU-hours."]}}